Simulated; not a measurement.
{"formula": "CoSnSb", "space_group": "F-43m", "property": "Mössbauer parameters", "of": {"nucleus": "121Sb"}, "method": {"name": "r²SCAN", "program": "dft", "known_error": "In our tests its isomer shifts missed 16 measured ones by 0.5 mm/s on average, and its quadrupole couplings missed 83 measured ones of various elements, three of them Sb's, by 10% in the median."}, "notes": ["The parameters are for atoms at rest. Velocities are for the γ ray of 37.13 keV.", "The isomer shift is against InSb, from the density at the nucleus by a straight line that is fitted to the measured shifts of 16 sites. In our tests that line put InSb itself at +0.47 mm/s, and not at zero. How well it ranks similar crystals hasn't been tested.", "The values leave out spin–orbit coupling.", "The remaining notes are on the crystal's structure and ground state.", "r²SCAN puts the magnetic metals Cr, Fe and Co too low in energy beside many of their compounds, so one that has been made can seem unstable, most of all where that element is among its competing phases. r²SCAN puts grey tin, the reference for Sn, about 0.1 eV per atom too far below white tin, the metal (against the real difference in Mehl et al., arXiv:2010.07168). So a metal's formation energy can be about 0.1 eV too high for each Sn atom, as our fit to measured intermetallics also finds, with a wide scatter. That changes its energy above the hull only where elemental Sn is a competing phase."], "values": {"sites": {"Sb": {"isomer_shift_mm_per_s": 0.09, "quadrupole_coupling_mm_per_s": 0}}}, "structure": {"cell": {"a": 6.187}, "sites": [["Co", "4a", 0, 0, 0], ["Sn", "4c", 0.25, 0.25, 0.25], ["Sb", "4d", 0.75, 0.75, 0.75]], "relaxed_in": "r²SCAN", "starting_structure": "a calculated one from the Open Quantum Materials Database"}, "ground_state": {"method": "r²SCAN", "program": "dft", "energy_above_hull_meV_per_atom": 149, "magnetic_order": "none"}, "notes_on_the_results": {"notes": ["By Löwdin's projections, Sb's valence shell holds 1.60 s and 3.31 p electrons. These counts move charge from anions to cations, so they compare only between sites with like neighbours, and to about 0.03 electron. In a few test crystals an s electron was worth about −19 mm/s of shift, and a p electron +1."]}, "run_times": {"this_property": ["r²SCAN single point with electric field gradients, 2 runs (3 atoms): 22 s (19×19×19 k-mesh) and 41 s (26×26×26 k-mesh) on 4 vCPUs (Intel Xeon).", "r²SCAN single point (3 atoms, 15×15×15 k-mesh): 7 s on 4 vCPUs (AMD EPYC).", "Together these used 4.7 vCPU-minutes."]}}